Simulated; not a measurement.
{"formula": "Na2Tl3PuO6", "space_group": "C2/m", "property": "band gap", "method": {"name": "HSE06, without phonons or spin–orbit coupling", "program": "dft", "known_error": "We have no test on such magnets, and in our tests on four magnetic dioxides of actinides HSE06 missed the measured gap by 0.3 eV on average."}, "notes": ["Whether the gap is direct is judged in the zone of the magnetic cell, which is twice as large as the crystal's primitive cell and folds its bands.", "Spin–orbit coupling, which is left out, splits a partly filled f shell, and may change this gap markedly.", "The remaining notes are on the crystal's structure and ground state.", "A partly filled 5f shell has several states in r²SCAN, and a calculation can end in one that is up to 0.1 eV per atom above the lowest, with another gap and another ranking of the magnetic orders.", "r²SCAN puts the filled 5f levels of plutonium too high and the empty ones too low, so the real gap may be much wider than r²SCAN's, as it was by 1.5 to 2 eV in our tests of three dioxides.", "r²SCAN can choose the wrong magnetic order, or give one to a crystal that really has none."], "caution": "The crystal's structure or ground state is in some doubt; see the notes after the results.", "values": {"band_gap_eV": 1.99, "gap_type": "direct", "least_direct_gap_eV": 1.99, "band_gap_with_spin_orbit_eV": null}, "structure": {"cell": {"a": 6.055, "b": 10.488, "c": 6.481, "beta": 105.5}, "sites": [["Na", "4g", 0, 0.1674, 0], ["Tl", "2c", 0, 0, 0.5], ["Tl", "4h", 0, 0.3311, 0.5], ["Pu", "2b", 0, 0.5, 0], ["O", "4i", 0.2988, 0, 0.2225], ["O", "8j", 0.1977, 0.3664, 0.1657]], "relaxed_in": "r²SCAN", "starting_structure": "a calculated one from the Alexandria database"}, "ground_state": {"method": "r²SCAN", "program": "dft", "energy_above_hull_meV_per_atom": 47, "band_gap_eV": 1.27, "band_gap_with_spin_orbit_eV": 1.08, "magnetic_order": "antiferromagnetic"}, "notes_on_the_results": {"notes": ["HSE06 with spin–orbit coupling isn't set up here for magnets. The change that the coupling makes in r²SCAN would leave a gap of 1.80 eV, but what it does to this partly filled shell there needn't hold in HSE06.", "The remaining notes are on the crystal's structure and ground state.", "The ground state's moments on plutonium are the spins alone, without the orbital moments that spin–orbit coupling brings. The real moments on plutonium, and their order, may be quite different, or they may vanish."]}, "run_times": {"this_property": ["HSE06 single point with band energies, 2 runs (24 atoms, 24 k-points, bands at 4 k-points, spin-polarised): 12 to 13 min each on 16 vCPUs (Intel Xeon).", "PBEsol+U single point, 2 runs (24 atoms, 9 k-points, spin-polarised): 15 s each on 4 vCPUs (Intel Xeon).", "PBEsol+U search for the lowest filling of the orbitals (24 atoms, 9 k-points, spin-polarised, light settings): 15 s on 4 vCPUs (Intel Xeon).", "Together these used 6.9 vCPU-hours."]}}